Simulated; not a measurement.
{"material": "amorphous Zn₀.₉Ga₀.₁O₁.₀₅ on 4H-SiC", "family": "amorphous insulators on GaN and silicon carbide", "design": {"channel": "4H-SiC", "host": "Zn", "guest": "Ga", "share": 0.1, "nitrogen": 0}, "what": "one cell of amorphous Zn₀.₉Ga₀.₁O₁.₀₅", "formula": "Ga6Zn58O67", "method": "Quenched from the melt with the learned potential PET-MAD, which also gave the vibrations, and relaxed with its cell in r²SCAN (our DFT code). The gap with vibrations is from one snapshot, so its difference from the gap at rest is noisy. A gap is at Γ. It passes over one filled level for every 20 anions, and up to as many empty ones that are spread over fewer than ten atoms. The optical permittivity is from r²SCAN in VASP.", "check_against_measurements": {"summary": "Barriers for holes were compared with 18 photoemission values from three groups, mostly of simple oxides on GaN. A change of insulator within one group's values was 0.63 eV off, against 1.03 eV for predicting no change, but among the metal oxides alone it was hardly better than predicting no change. Barriers for electrons failed the same check (1.6 eV off, no better than no change), and oxynitrides, the interface's own dipole and the other properties are unchecked.", "properties": {"barrier for holes": {"bar": "missed, with an error in a change of 0.63 eV, where 0.5 was allowed and predicting no change gives 1.03", "least_change_taken_as_resolved": "0.65 eV"}}, "failed": {"barrier for electrons": "an error in a change of 1.63 eV, against a bar of 0.50 and 1.60 for predicting no change"}}, "known_limit": "Against 12 measured cases on GaN and SiC, ten of this method's conduction edges were within about 0.8 eV, as often high as low. MgO's was about 3 eV too low, and that of an oxide of Al and Ti 1.5 eV too high. So a change in the barrier for electrons between insulators was no better than predicting none.", "caveats": ["By our own rule, a cell is partly crystallised if its cations' strongest Bragg peak is over half a perfect crystal's. Glassy ones have 0.15 to 0.4 of it, and some lie between.", "The hybrid's gaps of these glasses can miss those of real films by about 2 eV either way. Silica's is 9.9 eV against a measured 8.9 (Afanas'ev and Stesmans, 2000), and MgO's barriers on GaN are 2.3 eV for holes and 0.1 for electrons, against a measured 1.2 and 2.8 (Supardan and colleagues, 2019)."], "quench_ps": 15.0, "partly_crystallised": false, "density_g_cm3": 5.243, "optical_permittivity_zz": 4.266, "gap_ev": {"r2scan": 1.218, "hse06": 2.421, "dielectric_dependent_pbe0": 2.994, "dielectric_dependent_pbe0_with_vibrations": 2.785}, "cations": {"Ga": {"anions_around": 4.0, "median_bond_angstrom": 1.857}, "Zn": {"anions_around": 3.948, "median_bond_angstrom": 1.981}}, "largest_force_left_ev_angstrom": 0.065, "structure_from_learned_potential": {"lattice_angstrom": [[11.885, 0.0, 0.0], [0.0, 11.885, 0.0], [0.0, 0.0, 11.885]], "sites_fractional": [["O", 0.4112, 0.0007, 0.5146], ["O", 0.4079, 0.0835, 0.2155], ["Ga", 0.0305, 0.4738, 0.0774], ["O", 0.3772, 0.4703, 0.4409], ["O", 0.2026, 0.1049, 0.8294], ["Zn", 0.387, 0.6249, 0.4232], ["O", 0.9134, 0.7275, 0.2115], ["Zn", 0.8548, 0.5749, 0.2212], ["O", 0.861, 0.2969, 0.3491], ["Zn", 0.8252, 0.7895, 0.09], ["O", 0.716, 0.4798, 0.2551], ["Zn", 0.0801, 0.705, 0.1872], ["Zn", 0.889, 0.3358, 0.6819], ["Zn", 0.1016, 0.4885, 0.3318], ["O", 0.1307, 0.4249, 0.1844], ["Ga", 0.0557, 0.851, 0.5887], ["O", 0.0409, 0.3363, 0.7178], ["Zn", 0.8388, 0.5459, 0.9456], ["Zn", 0.5658, 0.7381, 0.0683], ["O", 0.2893, 0.3873, 0.6957], ["Zn", 0.2875, 0.3362, 0.4241], ["Ga", 0.3, 0.5067, 0.806], ["Zn", 0.735, 0.7502, 0.8414], ["Zn", 0.9711, 0.9856, 0.3455], ["O", 0.4324, 0.2807, 0.5224], ["O", 0.4386, 0.4772, 0.8682], ["Zn", 0.4633, 0.8319, 0.8506], ["O", 0.0254, 0.6935, 0.602], ["O", 0.6148, 0.0892, 0.1293], ["Zn", 0.5541, 0.5677, 0.9304], ["Zn", 0.1924, 0.1018, 0.4438], ["O", 0.8063, 0.9579, 0.3247], ["O", 0.6636, 0.3899, 0.4736], ["O", 0.8433, 0.7125, 0.9535], ["O", 0.2321, 0.9685, 0.3557], ["O", 0.5537, 0.5724, 0.0988], ["Zn", 0.587, 0.4189, 0.1495], ["O", 0.3312, 0.2694, 0.0519], ["Zn", 0.0643, 0.4346, 0.8399], ["Zn", 0.0119, 0.262, 0.3991], ["Zn", 0.0103, 0.7, 0.9184], ["Zn", 0.8024, 0.7956, 0.3171], ["O", 0.813, 0.698, 0.4416], ["Zn", 0.9222, 0.9447, 0.8215], ["Zn", 0.9783, 0.6739, 0.4267], ["Zn", 0.5557, 0.154, 0.2691], ["Zn", 0.1504, 0.0409, 0.69], ["O", 0.1974, 0.8148, 0.1879], ["O", 0.1198, 0.374, 0.4526], ["O", 0.2404, 0.0032, 0.0443], ["O", 0.672, 0.1394, 0.8811], ["O", 0.5152, 0.9778, 0.9233], ["O", 0.6802, 0.7676, 0.1917], ["Zn", 0.6891, 0.197, 0.0381], ["Zn", 0.6784, 0.9936, 0.4307], ["Zn", 0.2941, 0.829, 0.0614], ["O", 0.0146, 0.1085, 0.4523], ["Zn", 0.2958, 0.1324, 0.9636], ["O", 0.8208, 0.4702, 0.6116], ["O", 0.8191, 0.2021, 0.5997], ["Zn", 0.2053, 0.3664, 0.0423], ["O", 0.5092, 0.8277, 0.6848], ["Zn", 0.5106, 0.8109, 0.2757], ["O", 0.5415, 0.5359, 0.6272], ["Zn", 0.9005, 0.0648, 0.5671], ["Zn", 0.4729, 0.0006, 0.0904], ["Zn", 0.3628, 0.8658, 0.5825], ["O", 0.4117, 0.2023, 0.8493], ["Zn", 0.9146, 0.0549, 0.0918], ["Zn", 0.395, 0.0014, 0.3552], ["O", 0.938, 0.5225, 0.3548], ["O", 0.0428, 0.3447, 0.9842], ["Ga", 0.5265, 0.1044, 0.8321], ["O", 0.7594, 0.9135, 0.8061], ["O", 0.0611, 0.6219, 0.0503], ["O", 0.9609, 0.5645, 0.8274], ["O", 0.7588, 0.9506, 0.5647], ["O", 0.8421, 0.2112, 0.0867], ["O", 0.0605, 0.8463, 0.8668], ["O", 0.8286, 0.3034, 0.8368], ["O", 0.5652, 0.95, 0.3228], ["Zn", 0.6951, 0.9645, 0.2013], ["O", 0.5176, 0.6772, 0.3555], ["Zn", 0.1776, 0.9859, 0.1978], ["Zn", 0.7137, 0.1852, 0.7222], ["Zn", 0.5761, 0.6822, 0.6684], ["Zn", 0.2933, 0.2194, 0.7332], ["O", 0.5038, 0.3156, 0.2477], ["O", 0.7901, 0.9461, 0.0645], ["O", 0.2971, 0.7389, 0.4925], ["O", 0.2446, 0.2159, 0.3339], ["O", 0.9913, 0.9723, 0.6678], ["Ga", 0.666, 0.4429, 0.6221], ["Zn", 0.1923, 0.8071, 0.3655], ["O", 0.2524, 0.6349, 0.7329], ["Zn", 0.6206, 0.6105, 0.2551], ["O", 0.2081, 0.1662, 0.5983], ["O", 0.3202, 0.7997, 0.9084], ["Zn", 0.6947, 0.9816, 0.9401], ["O", 0.8744, 0.47, 0.0927], ["O", 0.031, 0.8554, 0.4365], ["O", 0.583, 0.7322, 0.9054], ["Zn", 0.7819, 0.7924, 0.5605], ["Zn", 0.4433, 0.337, 0.9469], ["O", 0.6998, 0.5203, 0.8698], ["O", 0.9666, 0.0661, 0.9292], ["Zn", 0.7461, 0.2411, 0.454], ["O", 0.6285, 0.3319, 0.7255], ["O", 0.6057, 0.3361, 0.999], ["Zn", 0.1175, 0.9959, 0.9343], ["O", 0.0234, 0.029, 0.2014], ["Zn", 0.4931, 0.1353, 0.5455], ["Zn", 0.5164, 0.3668, 0.4026], ["Zn", 0.8922, 0.6012, 0.6837], ["Zn", 0.8044, 0.4597, 0.4158], ["Zn", 0.3447, 0.2344, 0.2113], ["Zn", 0.8403, 0.334, 0.1923], ["O", 0.2038, 0.471, 0.9164], ["Zn", 0.9341, 0.2315, 0.9402], ["Zn", 0.2056, 0.7842, 0.8008], ["Zn", 0.4208, 0.4246, 0.605], ["O", 0.1249, 0.6522, 0.3465], ["O", 0.2004, 0.878, 0.6547], ["Zn", 0.6424, 0.9346, 0.6837], ["Ga", 0.6901, 0.3681, 0.8657], ["O", 0.6195, 0.148, 0.4219], ["O", 0.7455, 0.6972, 0.6858], ["O", 0.5747, 0.0855, 0.6853], ["Zn", 0.1905, 0.6609, 0.5896], ["O", 0.4514, 0.8402, 0.1251], ["Zn", 0.1479, 0.3285, 0.6058]]}, "structure_after_r2scan": {"lattice_angstrom": [[11.783, -0.174, -0.153], [-0.174, 11.941, 0.14], [-0.153, 0.14, 11.896]], "sites_fractional": [["O", 0.4108, 0.0034, 0.5151], ["O", 0.4049, 0.0841, 0.2123], ["Ga", 0.0318, 0.4733, 0.0815], ["O", 0.3763, 0.4687, 0.4375], ["O", 0.2028, 0.1043, 0.8265], ["Zn", 0.3765, 0.6238, 0.4241], ["O", 0.912, 0.7273, 0.2139], ["Zn", 0.8521, 0.5739, 0.2186], ["O", 0.8595, 0.2953, 0.3484], ["Zn", 0.8188, 0.7891, 0.0916], ["O", 0.7107, 0.4887, 0.2577], ["Zn", 0.0785, 0.706, 0.1931], ["Zn", 0.8909, 0.3395, 0.6826], ["Zn", 0.1013, 0.4893, 0.3345], ["O", 0.1343, 0.4258, 0.1891], ["Ga", 0.0544, 0.8507, 0.5875], ["O", 0.0443, 0.3438, 0.7221], ["Zn", 0.841, 0.5472, 0.9502], ["Zn", 0.5597, 0.7365, 0.0672], ["O", 0.2908, 0.3876, 0.6954], ["Zn", 0.2857, 0.3325, 0.4247], ["Ga", 0.3018, 0.5065, 0.8036], ["Zn", 0.7363, 0.7508, 0.8419], ["Zn", 0.9721, 0.9831, 0.3425], ["O", 0.4336, 0.2815, 0.5229], ["O", 0.4434, 0.4751, 0.8616], ["Zn", 0.4615, 0.8307, 0.8514], ["O", 0.0237, 0.6939, 0.6043], ["O", 0.6148, 0.0914, 0.1327], ["Zn", 0.5581, 0.567, 0.9296], ["Zn", 0.1944, 0.1002, 0.4434], ["O", 0.8044, 0.9553, 0.3266], ["O", 0.6638, 0.389, 0.4744], ["O", 0.8434, 0.7127, 0.9588], ["O", 0.2321, 0.97, 0.3565], ["O", 0.5485, 0.5707, 0.0963], ["Zn", 0.5905, 0.4197, 0.1477], ["O", 0.3303, 0.272, 0.0492], ["Zn", 0.0648, 0.4429, 0.8429], ["Zn", 0.0112, 0.2589, 0.4013], ["Zn", 0.0108, 0.7042, 0.9248], ["Zn", 0.8002, 0.7932, 0.3168], ["O", 0.8107, 0.6962, 0.4442], ["Zn", 0.9221, 0.9454, 0.817], ["Zn", 0.9765, 0.6735, 0.4273], ["Zn", 0.5552, 0.1579, 0.2666], ["Zn", 0.1525, 0.0391, 0.6869], ["O", 0.2003, 0.8143, 0.1897], ["O", 0.1203, 0.3712, 0.4533], ["O", 0.2431, 0.0023, 0.0424], ["O", 0.6743, 0.1394, 0.8828], ["O", 0.5144, 0.9768, 0.9232], ["O", 0.6763, 0.7669, 0.1934], ["Zn", 0.6927, 0.1956, 0.0376], ["Zn", 0.6766, 0.9929, 0.4288], ["Zn", 0.2906, 0.8273, 0.0594], ["O", 0.0127, 0.1047, 0.4497], ["Zn", 0.2968, 0.1349, 0.9628], ["O", 0.8227, 0.4738, 0.6134], ["O", 0.8227, 0.2013, 0.6026], ["Zn", 0.2094, 0.3734, 0.0449], ["O", 0.5076, 0.8252, 0.6859], ["Zn", 0.505, 0.8084, 0.273], ["O", 0.5442, 0.5367, 0.623], ["Zn", 0.8982, 0.0643, 0.5646], ["Zn", 0.4703, 0.0022, 0.0899], ["Zn", 0.3656, 0.8664, 0.5838], ["O", 0.4149, 0.2018, 0.8503], ["Zn", 0.9167, 0.0502, 0.0873], ["Zn", 0.3979, 0.0002, 0.3548], ["O", 0.938, 0.5241, 0.356], ["O", 0.044, 0.3493, 0.9874], ["Ga", 0.5267, 0.1041, 0.8314], ["O", 0.758, 0.9149, 0.8071], ["O", 0.0608, 0.6225, 0.0569], ["O", 0.9615, 0.5695, 0.8332], ["O", 0.756, 0.9484, 0.5646], ["O", 0.8497, 0.2055, 0.0846], ["O", 0.0609, 0.8473, 0.8645], ["O", 0.8305, 0.3057, 0.837], ["O", 0.5601, 0.9467, 0.3231], ["Zn", 0.6928, 0.9647, 0.2015], ["O", 0.5077, 0.6741, 0.3523], ["Zn", 0.1828, 0.9851, 0.1957], ["Zn", 0.7168, 0.1881, 0.7248], ["Zn", 0.5735, 0.6817, 0.6706], ["Zn", 0.2951, 0.2202, 0.732], ["O", 0.5036, 0.3165, 0.2468], ["O", 0.7852, 0.9448, 0.0664], ["O", 0.2996, 0.741, 0.4939], ["O", 0.2414, 0.2157, 0.331], ["O", 0.9909, 0.9688, 0.664], ["Ga", 0.6672, 0.4453, 0.6203], ["Zn", 0.1944, 0.809, 0.3673], ["O", 0.2536, 0.6346, 0.7296], ["Zn", 0.6107, 0.6103, 0.2577], ["O", 0.2068, 0.1684, 0.5963], ["O", 0.3174, 0.7963, 0.9086], ["Zn", 0.6932, 0.98, 0.9379], ["O", 0.8745, 0.4649, 0.0983], ["O", 0.0306, 0.8519, 0.4349], ["O", 0.5831, 0.732, 0.9052], ["Zn", 0.7827, 0.7922, 0.5589], ["Zn", 0.4469, 0.3366, 0.9458], ["O", 0.7022, 0.5208, 0.8695], ["O", 0.9675, 0.0656, 0.9257], ["Zn", 0.7448, 0.2426, 0.4574], ["O", 0.6298, 0.3321, 0.7242], ["O", 0.611, 0.3353, 0.9999], ["Zn", 0.118, 0.9945, 0.9318], ["O", 0.0263, 0.0202, 0.1977], ["Zn", 0.4949, 0.138, 0.5453], ["Zn", 0.5138, 0.37, 0.3998], ["Zn", 0.8915, 0.6047, 0.6873], ["Zn", 0.8014, 0.4609, 0.4121], ["Zn", 0.3422, 0.2333, 0.2103], ["Zn", 0.8537, 0.3221, 0.1905], ["O", 0.209, 0.4795, 0.9188], ["Zn", 0.9386, 0.2307, 0.9385], ["Zn", 0.2035, 0.7807, 0.7972], ["Zn", 0.422, 0.4232, 0.6037], ["O", 0.1283, 0.6513, 0.3548], ["O", 0.2016, 0.8791, 0.6531], ["Zn", 0.6409, 0.9363, 0.6824], ["Ga", 0.6924, 0.3692, 0.8648], ["O", 0.6187, 0.1459, 0.4208], ["O", 0.7455, 0.6994, 0.6878], ["O", 0.5756, 0.0858, 0.6866], ["Zn", 0.1882, 0.6619, 0.5861], ["O", 0.4511, 0.8405, 0.1201], ["Zn", 0.1462, 0.3303, 0.6086]]}, "run_times": ["r²SCAN and HSE06 on the channel's crystal in our DFT code (8 atoms): 8 s on 16 vCPUs (Intel Xeon).", "melt, quench and vibrations of the glass with PET-MAD, 6 runs (131 atoms): 1,532 to 5,170 s each on 4 vCPUs (AMD EPYC, Intel Xeon).", "r²SCAN relaxation of the glass in our DFT code, 6 runs (131 atoms): 187 to 1,003 s each on 16 vCPUs (AMD EPYC, Intel Xeon).", "levels of the glass in our DFT code, once with HSE06 and twice with dielectric-dependent PBE0, 6 runs (131 atoms): 828 to 1,138 s each on 16 vCPUs (Intel Xeon).", "melt and quench of the insulator on the channel with PET-MAD, 10 runs (309 atoms): 700 to 1,623 s each on 16 vCPUs (AMD EPYC, Intel Xeon).", "r²SCAN relaxation of the stack in our DFT code, 10 runs (405 atoms): 390 to 910 s each on 16 vCPUs (AMD EPYC, Intel Xeon)."]}